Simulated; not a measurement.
{"formula": "Ca3Mg7Zn2", "space_group": "R-3m", "property": "electric field gradients and quadrupole couplings", "method": {"name": "r²SCAN", "program": "dft", "known_error": "In our tests on 74 crystals, 83 quadrupole couplings of various elements lay typically 10% from the measured ones, and within 25% four times in five, though small ones can be far off."}, "notes": ["The gradients are for atoms at rest. Vzz is the tensor's principal value of largest size. A coupling is the size of eQVzz/h, for the isotope's tabulated quadrupole moment Q (Stone, IAEA, INDC(NDS)-0833, 2021). A site's number counts its element's sites in the structure's order."], "caution": "Some of these results are doubtful; see the notes after them.", "structure": {"cell": {"a": 6.103, "c": 28.323}, "sites": [["Ca", "3a", 0, 0, 0], ["Ca", "6c", 0, 0, 0.1437], ["Mg", "3b", 0, 0, 0.5], ["Mg", "18h", 0.1658, 0.8342, 0.2568], ["Zn", "6c", 0, 0, 0.3336]], "relaxed_in": "r²SCAN", "starting_structure": "a calculated one from the Alexandria database"}, "values": {"sites": {"Ca1": {"Vzz_1e21_V_per_m2": 0.32, "asymmetry": 0.0, "isotope": "43Ca", "quadrupole_coupling_size_MHz": 0.319, "highest_NQR_line_MHz": 0.068}, "Ca2": {"Vzz_1e21_V_per_m2": -0.04, "asymmetry": 0.0, "isotope": "43Ca", "quadrupole_coupling_size_MHz": 0.042, "highest_NQR_line_MHz": 0.009}, "Mg1": {"Vzz_1e21_V_per_m2": -0.03}, "Mg2": {"Vzz_1e21_V_per_m2": 0.5, "asymmetry": 0.46, "isotope": "25Mg", "quadrupole_coupling_size_MHz": 2.39, "highest_NQR_line_MHz": 0.69}, "Zn": {"Vzz_1e21_V_per_m2": -3.51, "asymmetry": 0.0, "Vzz_axis": "along c", "isotope": "67Zn", "quadrupole_coupling_size_MHz": 10.4, "highest_NQR_line_MHz": 3.11}}}, "ground_state": {"method": "r²SCAN", "program": "dft", "energy_above_hull_meV_per_atom": 31, "magnetic_order": "none"}, "notes_on_the_results": {"notes": ["At Ca1, Ca2, Mg1 and Mg2, a coarser mesh of k-points may change the gradient by up to a quarter, or by 0.04 × 10²¹ V/m² where it is small.", "At Mg1 the asymmetry comes out as 0.00, and 25Mg's coupling and highest NQR line as 0.149 and 0.045 MHz. Only Vzz is given as a value, and it shows only that the gradient is near zero, since in a metal so small a one may be mostly the k-mesh's noise."]}, "run_times": {"this_property": ["r²SCAN single point with electric field gradients (12 atoms, 784 k-points): 12 s on 16 vCPUs (AMD EPYC).", "r²SCAN single point with electric field gradients (12 atoms, 320 k-points): 21 s on 4 vCPUs (AMD EPYC).", "Together these used 4.6 vCPU-minutes."]}}